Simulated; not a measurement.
{"formula": "ZnTe", "space_group": "P-3m1", "property": "spin–orbit splittings at the band edges", "method": {"name": "r²SCAN with spin–orbit coupling", "program": "dft", "known_error": "In our tests on 11 semiconductors with no atom heavier than tellurium, r²SCAN's split-off energies were typically 5% under the measured ones (in Carrier and Wei, arXiv:cond-mat/0403409), while its gaps are usually too narrow, and its spin splittings have had only one test against measurement (Sakano et al., arXiv:1205.3005)."}, "notes": ["The bands, and so the gap, were made self-consistent with spin–orbit coupling, with no atom moved.", "The crystal has an inversion, which with time reversal keeps every level twofold, so no band's spins are split.", "The remaining notes are on the crystal's structure and ground state.", "The gap in r²SCAN+rVV10 is typically 20 to 30% too narrow, by our tests.", "With spin–orbit coupling a gap in r²SCAN+rVV10 is usually too narrow, so it needn't be nearer the real one than the gap without."], "values": {"r²SCAN_gap_without_the_coupling_eV": 1.27, "r²SCAN_gap_with_the_coupling_eV": 0.99, "valence_top_at": "Γ", "conduction_bottom_at": "Γ", "valence_spin_splitting_meV": 0, "valence_spin_splitting_coefficient_α_eV_Å": 0, "conduction_spin_splitting_meV": 0, "conduction_spin_splitting_coefficient_α_eV_Å": 0}, "measured": ["Measured on ZnTe (phase not stated): band gap 2.26 eV (300 K, direct; zincblende and wurtzite not distinguished).", "Measured on ZnTe (F-43m): band gap 2.26 eV (bulk).", "Measured on ZnTe (phase not stated): band gap 2.25 eV (direct, mainly room-temperature values)."], "structure": {"cell": {"a": 4.269, "c": 7.158}, "sites": [["Zn", "2d", "1/3", "2/3", 0.1275], ["Te", "2d", "1/3", "2/3", 0.7391]], "relaxed_in": "r²SCAN+rVV10", "starting_structure": "a calculated one from the Alexandria database"}, "ground_state": {"method": "r²SCAN+rVV10", "program": "dft", "energy_above_hull_meV_per_atom": 106, "magnetic_order": "none"}, "notes_on_the_results": {"notes": ["Without the coupling, the valence edge at Γ has three levels within 139 meV. With it, the second pair of levels there lies 106 meV lower than the first, and the third 931 meV lower. The closest fit to one threefold level has a split-off energy of 870 meV. That doesn't count as a value, since without the coupling another level lies 913 meV lower, and the coupling here may be strong enough to mingle the two.", "Without the coupling, the conduction edge isn't a threefold level that lies clear of the other bands, so it gets no split-off energy.", "The remaining notes are on the crystal's structure and ground state.", "The crystal lies 106 meV per atom above another structure of this formula, a measured one (COD 1540181) in space group F-43m."]}, "run_times": {"this_property": ["r²SCAN single point, 2 runs (4 atoms): 4 s (108 k-points) and 7 s (450 k-points) on 4 vCPUs (AMD EPYC).", "r²SCAN single point with band energies, 2 runs (4 atoms, 108 k-points): 4 s (bands at 3 k-points) and 7 s (bands at 69 k-points) on 4 vCPUs (AMD EPYC).", "r²SCAN+SOC single point with band energies (4 atoms, 108 k-points, with a search for the band edges over many further k-points): 6 s on 16 vCPUs (AMD EPYC).", "Together these used 3.1 vCPU-minutes."]}}